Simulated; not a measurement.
{"formula": "Zr5Ge2Si2", "space_group": "Cmce", "property": "orbital make-up of the electronic states", "method": {"name": "r²SCAN, with Löwdin's projections of the states", "program": "our DFT code", "known_error": "In our tests on 61 crystals, our DFT code and VASP agreed within 0.05 eV on a centre and 1 point on a share nine times in ten, but another choice of orbitals often changes a share by 10 to 60% of itself, and typically moves a centre by 0.1 eV, or by 0.3 for an early metal's d and 0.7 for a metal's p."}, "notes": ["Our DFT code projects the states on free atoms' orbitals, made orthogonal by Löwdin's method, and our own script averages over energy, so counts and shares are approximate.", "A shell's centre is the mean energy of the middle 80% of its filled states, over all its element's atoms, and its marks are the means around their 10% and 90% points. Its count includes its share of the bonds, so a formally empty shell has one too.", "Energies are from the Fermi level, and states are counted down to −17 eV. A shell may have gaps between its marks, so its centre is a mean and needn't be a level. Weight in a distant band can pull a mark far out, and the centre too.", "Densities of states are of both spins, and are converged to about 5%, except beside narrow peaks and in dips. Those at the Fermi level are averaged over about 0.1 eV, so beside a steep edge they take in its tail.", "The rest of the states lies in shells that aren't named, such as most elements' outer s, or in no orbital, as between the atoms. Most metals' empty p shells aren't projected on, so their neighbours' counts and shares take in part of that weight."], "values": {"filled_shells": {"Zr 4d": {"electrons_per_atom": 3.1, "centre_eV": -2.01, "lower_mark_eV": -5.9, "upper_mark_eV": -0.3}, "Ge 4s": {"electrons_per_atom": 1.4, "centre_eV": -8.65, "lower_mark_eV": -9.3, "upper_mark_eV": -6.6}, "Ge 4p": {"electrons_per_atom": 3.0, "centre_eV": -2.47, "lower_mark_eV": -4.2, "upper_mark_eV": -1.1}, "Si 3p": {"electrons_per_atom": 3.0, "centre_eV": -3.07, "lower_mark_eV": -5.5, "upper_mark_eV": -1.6}}, "states_at_the_fermi_level_per_eV_per_atom": 0.62, "mean_states_per_eV_per_atom_in_ranges_from_the_fermi_level": {"−1.5 to 0 eV": 0.63, "−0.3 to 0 eV": 0.66, "0 to 0.3 eV": 0.53, "0 to 1.5 eV": 0.5}, "shares_at_the_fermi_level_percent": {"Zr 4d": 81, "Ge 4p": 8, "Si 3p": 4, "the rest": 7}, "states_at_the_fermi_level_per_eV_per_atom_of_its_element": {"Zr 4d": 0.9, "Ge 4s": 0.014, "Ge 4p": 0.21, "Si 3p": 0.1}}, "structure": {"cell": {"a": 13.677, "b": 7.143, "c": 7.101}, "sites": [["Zr", "4a", 0, 0, 0], ["Zr", "16g", 0.1338, 0.1707, 0.3312], ["Ge", "8d", 0.2061, 0, 0], ["Si", "8f", 0, 0.1236, 0.6234]], "relaxed_in": "r²SCAN", "starting_structure": "a calculated one from the Alexandria database"}, "ground_state": {"method": "r²SCAN", "program": "our DFT code", "energy_above_hull_meV_per_atom": 25, "magnetic_order": "none"}, "notes_on_the_results": {"notes": ["Within 1.5 eV of the Fermi level the density of states, per eV and atom and averaged over about 0.1 eV, is highest (0.84) at −1.35 eV. Within 1.5 eV of the Fermi level it is lowest (0.28) at +0.50 eV."]}, "run_times": {"this_property": ["Our DFT code, r²SCAN single point with density of states (18 atoms, 180 k-points, 1,210-point k-mesh for the density of states): 51 s on 16 vCPUs (AMD EPYC)."]}}